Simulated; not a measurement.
{"formula": "Rb2Zn3F8", "space_group": "C2/m", "property": "relaxed structure and formation energy", "method": {"name": "r²SCAN", "program": "dft", "known_error": "On oxides and halides in our tests, it missed measured formation enthalpies by 0.07 eV per atom and volumes by 1% on average. Its competing phases and elements may have used any of our builds. Put on one zero, their energies agreed within 0.13 meV per atom in nine of ten, but about one magnetic run in fifty ended in another state."}, "notes": ["A learned potential took the relaxation's first steps, and DFT finished it. No distortion of lower symmetry was looked for, except any that an order of spins or orbitals brings, so the crystal may be unstable against one.", "The hull is built from a list of measured and predicted phases of these elements, in the same method. Most of those were relaxed by a learned potential and then loosely by DFT, which in a few left the potential's cell as it was.", "A label such as Zn1 counts that element's sites, in the structure's order.", "The formation energy is relative to bcc Rb, hcp Zn and F₂ molecules.", "Our list of phases has no other structure of this formula, so none was compared.", "The gap of a halide in r²SCAN is typically 25 to 35% too narrow, by our tests."], "structure": {"cell": {"a": 13.019, "b": 6.348, "c": 5.39, "beta": 108.61}, "sites": [["Rb", "4i", 0.2744, 0, 0.8271], ["Zn", "2a", 0, 0, 0], ["Zn", "4h", 0, 0.2591, 0.5], ["F", "4i", 0.0869, 0, 0.399], ["F", "4i", 0.4017, 0, 0.5201], ["F", "8j", 0.0852, 0.2168, 0.8765]], "relaxed_in": "r²SCAN", "before_relaxation": {"source": "a calculated one from the Alexandria database", "space_group": "C2/m", "cell": {"a": 13.15, "b": 6.497, "c": 5.509, "beta": 109.02}, "sites": [["Rb", "4i", 0.2767, 0, 0.8257], ["Zn", "2a", 0, 0, 0], ["Zn", "4h", 0, 0.2589, 0.5], ["F", "4i", 0.0878, 0, 0.3999], ["F", "4i", 0.4012, 0, 0.5181], ["F", "8j", 0.0859, 0.2156, 0.8768]]}}, "values": {"formation_energy_eV_per_atom": -2.716, "energy_above_hull_meV_per_atom": 49, "cohesive_energy_eV_per_atom": 3.71, "band_gap_eV": 4.86, "gap_is_direct": false, "least_direct_gap_eV": 5.05, "density_g_per_cm3": 4.08, "volume_Å3_per_atom": 16.24, "magnetic_order": "none", "dimensions_of_bonding": 3, "is_polar": false, "nearest_neighbours_Å": {"Zn–F": 2.0, "Rb–F": 2.69}, "neighbours": {"Rb": "6 F (3 at 2.69, 1 at 2.77 and 2 at 2.91 Å) [distorted RbF₆ trigonal prism; 1 more F at 3.57 Å]", "Zn1": "6 F (4 at 2.01 and 2 at 2.09 Å) [ZnF₆ octahedron, angles 80 to 100°]", "Zn2": "6 F (2 at 2.00, 2 at 2.02 and 2 at 2.16 Å) [ZnF₆ octahedron, angles 79 to 102°]", "F1": "3 Zn (1 at 2.09 and 2 at 2.16 Å) and 1 Rb at 2.77 Å", "F2": "2 Zn at 2.02 Å (98° apart) and 1 Rb at 2.69 Å", "F3": "2 Zn at 2.00 and 2.01 Å (104° apart) and 2 Rb at 2.69 and 2.91 Å"}, "shortest_distances_of_other_pairs_Å": {"Zn–Zn": 3.06, "Rb–Zn": 3.82, "Rb–Rb": 3.84}, "lowest_mixture_of_other_formulas": [{"formula": "RbZnF3", "space_group": "Pm-3m", "share_of_atoms": 0.769, "formation_energy_eV_per_atom": -2.817, "structure_is_by_analogy": true}, {"formula": "ZnF2", "space_group": "P4_2/mnm", "share_of_atoms": 0.231, "formation_energy_eV_per_atom": -2.591, "structure_is_from": "the Materials Project"}], "energy_above_that_mixture_meV_per_atom": 49}, "notes_on_the_results": {"notes": ["Through its 6 F, each Zn shares edges with 4 Zn. That count leaves out Rb.", "The relaxed crystal is itself among the listed phases, one from Alexandria.", "No moments survive from a start with parallel spins.", "The band gap is indirect, from the zone-boundary point k = (0, 0, 0.5) to Γ. The least direct gap lies at Γ. Here k is in the reciprocal axes of the conventional cell."]}, "run_times": {"relaxation_and_ground_state": ["The learned potential PET-MAD, first guess at the structure, which DFT may not use (13 atoms): 10 s on 4 vCPUs (AMD EPYC).", "r²SCAN single point, 2 runs (13 atoms): 22 s (48 k-points, spin-polarised) and 37 s (192 k-points) on 4 vCPUs (Intel Xeon).", "r²SCAN relaxation (13 atoms, 48 k-points, 4 steps): 15 s on 4 vCPUs (Intel Xeon).", "r²SCAN single point with band energies (13 atoms, 48 k-points, bands at 78 k-points): 9 s on 16 vCPUs (Intel Xeon).", "r²SCAN single point with band energies (13 atoms, 48 k-points, bands at 26 k-points): 15 s on 4 vCPUs (Intel Xeon).", "Together these used 9.0 vCPU-minutes."]}}